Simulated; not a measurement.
{"formula": "CaZrO3", "space_group": "Pm-3m", "property": "a calculation that gave no result", "of": "relaxed structure and ground state", "method": {"name": "AM05", "program": "VASP 6.6.1", "in_general": "The crystal is relaxed with density functional theory in VASP, a plane-wave PAW code, using AM05, a GGA functional, with spin. DFT starts from a learned potential's guess (PET-MAD or PET-OMat) where that lies near the starting structure, and from the starting structure too where the guess goes far. A few collinear magnetic orders are tried wherever a moment survives, and the relaxation keeps the starting symmetry unless such an order lowers it. All this is at 0 K, for perfectly ordered crystals, without zero-point energy, spin–orbit coupling, a Hubbard U or long-range dispersion forces. VASP gives the energies, forces and stresses, and our own optimiser moves the atoms and the cell, with the stress corrected for the finite cutoff."}, "notes": ["Its times may leave out other runs that it had begun."], "structure": {"relaxed_in": null, "starting_structure": "a calculated one from the Materials Project", "before_relaxation": {"space_group": "Pm-3m", "cell": {"a": 4.137}, "sites": [["Ca", "1a", 0, 0, 0], ["Zr", "1b", 0.5, 0.5, 0.5], ["O", "3c", 0, 0.5, 0.5]]}}, "notes_on_the_results": {"notes": ["The electrons did not reach self-consistency."], "on_the_method": {"caveats": ["At room temperature the crystal is orthorhombic, so a measurement may be of that form and not of this one."]}}, "run_times": {"this_calculation": ["The learned potential PET-MAD, first guess at the structure, which DFT may not use (5 atoms): 21 s on 4 vCPUs (AMD EPYC).", "VASP, AM05 single point, with its SCF unconverged, 2 runs (5 atoms, 5×5×5 k-mesh, spin-polarised, light settings): 3.0 to 4.1 min each on 16 vCPUs (AMD EPYC).", "VASP, check of an input that wasn't run, unfinished: 1 s on 16 vCPUs (AMD EPYC).", "Together these used 1.9 vCPU-hours."]}}